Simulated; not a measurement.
{"formula": "K2CoCl4F2", "space_group": "C2/m", "property": "altermagnetism and spin splitting", "method": {"name": "r²SCAN+U (U = 2.3 eV on Co)", "program": "dft", "known_error": "Its classing of a given order agreed with a second analysis for all 137 antiferromagnets in our tests, so it is as sure as the calculated order and structure."}, "notes": ["In the calculated order, spins are opposed in half of the Co–Co pairs at 6.49 Å and in half at 6.55 Å. The real crystal's pattern can be another.", "The remaining notes are on the crystal's structure and ground state.", "In our tests on five chlorides and bromides, the gap in r²SCAN with a U was up to 1.5 eV too narrow. We have tested no fluoride, whose gap may be several eV too narrow.", "r²SCAN+U can choose the wrong magnetic order, or give one to a crystal that really has none."], "structure": {"cell": {"a": 11.107, "b": 6.725, "c": 6.709, "beta": 126.46}, "sites": [["K", "4i", 0.249, 0, 0.7935], ["Co", "2a", 0, 0, 0], ["Cl", "8j", 0.0289, 0.238, 0.2619], ["F", "4i", 0.1965, 0, 0.1431]], "relaxed_in": "r²SCAN+U (U = 2.3 eV on Co)", "starting_structure": "a calculated one from the Alexandria database"}, "values": {"is_altermagnet": false, "largest_spin_moment_within_a_sphere_μB": 1.16}, "ground_state": {"method": "r²SCAN+U", "program": "dft", "energy_above_hull_meV_per_atom": 123, "magnetic_order": "antiferromagnetic"}, "notes_on_the_results": {"notes": ["It isn't an altermagnet, since a translation takes one spin's atoms to the other's, which makes the two spins' bands the same at every k-point. None of the orders that were searched is one."]}}